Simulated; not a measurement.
{"formula": "Au2SbF8", "space_group": "C2/m", "property": "Bader charges", "method": {"name": "r²SCAN+rVV10, with Bader's analysis of the density", "program": "our DFT code", "known_error": "In our tests on over 100 crystals, our DFT code's and VASP's mean charges of an element differed by 0.01 e in the median, and by about 0.3 e at most, in perchlorates, where our DFT code's match a calculation with all the electrons."}, "notes": ["Sites are numbered by element in the order of the structure's list, and are given only where an element's atoms differ by 0.05 e or more.", "A Bader charge is not an oxidation state: in a salt it's usually smaller, and in an alloy it also counts how the atoms share the space.", "Our own script averages the atoms' charges, and gives any maximum of the density on a bond between two like atoms of a non-metal or metalloid to those atoms.", "Electrons between the atoms, as in an electride, count as an atom's unless the density has a maximum there.", "The values leave out spin–orbit coupling."], "caution": "The crystal's structure or ground state is in some doubt; see the notes after the results.", "structure": {"cell": {"a": 9.064, "b": 5.347, "c": 6.452, "beta": 86.59}, "sites": [["Au", "4i", 0.2606, 0, 0.4704], ["Sb", "2a", 0, 0, 0], ["F", "4i", 0.0928, 0, 0.2677], ["F", "4i", 0.4046, 0, 0.675], ["F", "8j", 0.129, 0.2449, 0.8903]], "relaxed_in": "r²SCAN+rVV10", "starting_structure": "a calculated one from the Alexandria database"}, "values": {"mean_charges_e": {"Au": 0.89, "Sb": 3.41, "F": -0.65}, "charges_of_unlike_sites_e": {"F1": -0.69, "F2": -0.54, "F3": -0.68}, "mean_basin_volumes_Å3": {"Au": 20.1, "Sb": 8.2, "F": 13.4}}, "ground_state": {"method": "r²SCAN+rVV10", "program": "our DFT code", "energy_above_hull_meV_per_atom": 72, "magnetic_order": "none"}, "notes_on_the_results": {"notes": ["The remaining notes are on the crystal's structure and ground state.", "The crystal's relaxation moved far from the starting structure.", "The ground state's Fermi level lies about 0.9 eV below a gap of about 1.0 eV, with 1 hole between them for every 11 atoms.", "In our runs, under 1% of the halogen-rich crystals that began from a measured structure were metals without moments. So the real crystal may distort, split its valences or take moments, and have a gap, though HSE06 seldom opened one in such a metal's own structure."]}, "run_times": {"this_property": ["Our DFT code, r²SCAN+rVV10 single point with Bader charges (11 atoms, 576 k-points): 17 s on 16 vCPUs (AMD EPYC)."]}}